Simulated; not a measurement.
{"material": "amorphous Ge₄₄As₂₄Se₃₂", "nominal_atomic_percent": {"As": 24.0, "Ge": 44.0, "Se": 32.0}, "how_its_cells_were_made": "A learned potential (a NEP) cooled 6 melts of about 100 atoms (starting temperature 1200 K) at 0.7 K/ps, under 0.3 GPa, and another, PET-MAD, annealed them. VASP, in r²SCAN+rVV10 without spin, then relaxed each glass's atoms and volume at 0 K. The melts were cooled under a load, which was chosen to bring six trial glasses near their measured densities. So fast a quench leaves more disorder than a real glass has, and the composition may really crystallise or unmix.", "cell": "Number 4 of 6. One cell's values scatter about the glass's.", "atoms_in_the_cell": {"As": 24, "Ge": 44, "Se": 32}, "structure": {"method": "A learned potential's quench, last relaxed in r²SCAN+rVV10 by our DFT code.", "cubic_cell_side_angstrom": 13.716, "positions_angstrom": {"As": [[8.72, 1.44, 12.89], [0.83, 7.78, 1.69], [13.31, 9.49, 11.39], [2.18, 8.53, 13.44], [9.54, 3.6, 11.99], [8.12, 7.38, 4.43], [1.5, 11.0, 10.77], [9.21, 9.62, 4.12], [10.7, 8.16, 6.58], [1.54, 6.48, 12.21], [6.54, 11.71, 2.28], [8.34, 8.73, 0.57], [2.82, 2.79, 9.75], [7.8, 10.54, 12.72], [0.52, 13.3, 10.96], [13.1, 9.76, 1.33], [8.74, 10.69, 1.94], [2.35, 4.51, 1.6], [3.16, 4.81, 12.99], [12.03, 11.6, 5.67], [13.42, 9.68, 5.05], [8.67, 5.32, 13.5], [11.03, 10.38, 7.63], [5.08, 9.74, 2.44]], "Ge": [[0.96, 1.99, 5.59], [2.33, 0.4, 9.51], [1.86, 4.85, 7.13], [6.32, 1.15, 13.67], [8.15, 3.74, 9.98], [0.1, 8.34, 9.24], [8.84, 11.59, 7.37], [5.9, 7.58, 3.41], [12.8, 6.08, 0.98], [6.96, 1.5, 10.08], [6.06, 8.86, 12.01], [11.56, 11.21, 11.07], [5.71, 12.25, 13.58], [13.7, 3.83, 1.48], [2.07, 0.87, 3.57], [9.36, 7.73, 10.41], [0.72, 10.87, 3.12], [12.85, 1.86, 0.24], [8.9, 7.32, 8.06], [1.14, 10.37, 8.33], [4.64, 8.4, 0.37], [3.15, 2.19, 1.67], [3.13, 11.27, 2.76], [7.61, 1.9, 6.8], [12.32, 12.96, 9.5], [4.67, 7.63, 6.84], [7.14, 8.26, 6.6], [13.57, 12.26, 7.48], [10.89, 6.41, 13.15], [1.88, 2.97, 12.02], [7.13, 10.62, 5.74], [11.66, 9.01, 3.32], [9.39, 10.1, 10.9], [7.55, 6.8, 11.81], [0.01, 13.12, 0.03], [2.3, 7.31, 9.98], [9.5, 0.4, 7.55], [11.12, 4.49, 4.48], [9.28, 4.89, 8.05], [10.39, 1.74, 0.9], [5.9, 13.17, 8.54], [3.52, 9.65, 7.78], [12.53, 6.9, 7.63], [9.47, 1.3, 4.01]], "Se": [[0.72, 3.61, 8.82], [4.16, 12.81, 10.24], [10.98, 1.35, 5.85], [8.06, 4.14, 6.11], [3.63, 5.85, 8.45], [2.97, 3.43, 5.66], [3.25, 11.75, 0.47], [10.19, 13.53, 2.34], [13.24, 3.45, 3.79], [5.52, 2.45, 11.77], [10.79, 1.09, 9.47], [0.09, 13.2, 2.99], [7.3, 0.72, 4.74], [1.88, 13.6, 7.17], [5.51, 2.01, 7.95], [2.53, 1.09, 13.32], [7.8, 11.19, 9.47], [11.34, 6.43, 10.81], [6.48, 5.45, 10.16], [4.09, 8.96, 10.09], [13.19, 3.08, 11.85], [10.67, 8.74, 13.61], [9.49, 3.33, 2.66], [11.32, 6.58, 2.87], [5.51, 2.48, 1.83], [11.34, 12.39, 13.12], [4.07, 6.8, 4.7], [4.88, 11.31, 6.77], [5.46, 6.35, 1.42], [11.68, 4.64, 7.68], [3.85, 13.1, 4.09], [0.64, 6.58, 6.06]]}}, "density": {"method": "The volume that VASP's r²SCAN+rVV10 gave after the learned potential's quench.", "known_error": "It was about 4% under the measured density in 32 chalcogenide glasses and films.", "g_per_cm3": 4.84}, "thermal_conductivity": {"method": "Calculated by the harmonic theory of Allen and Feldman, in r²SCAN+rVV10 without spin, by our plane-wave PAW DFT code. That relaxed the cell's atoms again at its volume, to 0.003 eV/Å, and found its force constants by perturbation theory, at 300 eV and Γ. They were interpolated to 4×4×4 wavevectors. The long-ranged forces of the Born charges are left out in this cell, where the filled and empty levels at that k-point, which may be a defect's, lie within 0.5 eV, and the levels there are smeared by 0.05 eV. A mode's diffusivity sums its couplings to the others by the heat flux, and we gave that sum's delta function a Gaussian's standard deviation of 0.46 meV, which is four spacings of the lower half of the modes. The modes have Bose–Einstein statistics, and the structure is frozen at every temperature. Anharmonicity, the long free paths of sound waves, any electrons' heat and a film's interfaces are left out.", "known_error": "It usually reads low, and it failed its check on changes. For about 35 chalcogenide glasses and films at room temperature, it gave a median of about 0.75 of the measured value, and 0.6 to 1.15 for eight in ten. Most bulk selenides read about 0.7, as did Ge₂Sb₂Te₅, the best-measured film, while one laboratory's films and two Te-rich glasses mostly read high. It followed the changes among bulk Ge–Ga–Se glasses, but among like tellurides it did worse than assuming none. Other temperatures are unchecked, and many such glasses soften or crystallise below 600 K.", "at_300_k_w_per_m_k": 0.228, "along_x_y_and_z_at_300_k_w_per_m_k": [0.236, 0.227, 0.221], "by_temperature_w_per_m_k": {"100 K": 0.199, "150 K": 0.215, "200 K": 0.222, "250 K": 0.226, "300 K": 0.228, "400 K": 0.23, "500 K": 0.231, "600 K": 0.231}}, "run_times": ["r²SCAN+rVV10 relaxation, perturbation theory and Allen–Feldman sums in our DFT code (100 atoms): 778 s on 16 vCPUs (AMD EPYC)."]}